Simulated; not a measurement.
{"formula": "SrFeNb2N4", "space_group": "Cmcm", "property": "altermagnetism and spin splitting", "method": {"name": "r²SCAN", "program": "dft", "known_error": "Its classing of a given order agreed with a second analysis for all 137 antiferromagnets in our tests, so it is as sure as the calculated order and structure."}, "notes": ["The remaining notes are on the crystal's structure and ground state.", "A non-collinear magnetic order, of which none was calculated, may be lower.", "r²SCAN can give a metal moments that are too large, or that the real one lacks, and can choose the wrong order."], "caution": "The crystal's structure or ground state is in some doubt; see the notes after the results.", "values": {"is_altermagnet": false, "largest_spin_moment_within_a_sphere_μB": 2.35}, "structure": {"cell": {"a": 3.192, "b": 10.913, "c": 10.899}, "sites": [["Sr", "4c", 0, 0.1026, 0.25], ["Fe", "4c", 0, 0.8353, 0.25], ["Nb", "8f", 0, 0.3694, 0.0462], ["N", "4a", 0, 0, 0], ["N", "4c", 0, 0.4275, 0.25], ["N", "8f", 0, 0.2691, 0.6083]], "relaxed_in": "r²SCAN", "starting_structure": "a calculated one from the Alexandria database"}, "ground_state": {"method": "r²SCAN", "program": "dft", "energy_above_hull_meV_per_atom": 53, "magnetic_order": "antiferromagnetic"}, "notes_on_the_results": {"notes": ["In the calculated order, spins are opposed in all of the Fe–Fe pairs at 3.19 Å. The real crystal's pattern can be another.", "It isn't an altermagnet, since a translation takes one spin's atoms to the other's, which makes the two spins' bands the same at every k-point. None of the orders that were searched is one.", "The remaining notes are on the crystal's structure and ground state.", "In its magnetic order, a distortion shifts atoms by up to 0.03 Å, which is averaged out in the structure that is given.", "Without a U, r²SCAN may turn an insulating nitride with moments into a metal: in our tests HSE06 opened a gap of over 0.3 eV in 12 of 40 such metals."]}}